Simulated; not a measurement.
{"formula": "Ba2Au3InSn4", "space_group": "P-4m2", "property": "optical response and colour of a metal", "method": {"name": "r²SCAN", "program": "dft", "known_error": "In our tests on 21 metals, its reflectance near 633 nm missed the measured one by 4 percentage points in the median, but by 19 to 28 in copper, TiN and AuAl₂, and in an earlier test by 38 in VN."}, "notes": ["The spectrum is that of independent particles, without local fields or spin–orbit coupling. The free electrons' damping isn't calculated, but taken as 0.1 eV. The transitions between bands are smeared by 0.1 eV, and their lifetimes, which would smooth peaks and dips, are left out.", "A reflectance is a flat surface's at normal incidence, and the colour is that of its mirror reflection in daylight. They and ε are means over polarisations. The film is free-standing and has that mean ε, and the sunlight is AM1.5G. The sphere is far smaller than the wavelength, and a value for a range is a mean over photon energy. The dip is the lowest clear local minimum from 390 to 750 nm, and its place is only rough.", "r²SCAN puts the filled d bands of Au too high, so any transitions from them begin too low, in a true metal by some tenths of an eV.", "The lowest plasmon is taken as the first energy at which ε₁ rises through zero with an ε₂ under 2, or under 5 if that zero is sharp. The strongest peak of energy loss can lie far higher. Over 8 eV ε₁ often grazes zero, so the plasmon can be many eV wide, and another zero could have counted. Its energy hasn't been tested against measurement."], "structure": {"cell": {"a": 4.816, "c": 11.661}, "sites": [["Ba", "2g", 0, 0.5, 0.2515], ["Au", "1a", 0, 0, 0], ["Au", "2g", 0, 0.5, 0.6272], ["In", "1b", 0.5, 0.5, 0], ["Sn", "1c", 0.5, 0.5, 0.5], ["Sn", "1d", 0, 0, 0.5], ["Sn", "2g", 0, 0.5, 0.8614]], "relaxed_in": "r²SCAN", "starting_structure": "a calculated one from the Alexandria database"}, "values": {"unscreened_plasma_energy_of_free_electrons_eV": 4.09, "least_unscreened_plasma_energy_over_polarisations_eV": 2.57, "polarisation_of_plasmon_and_onset": "across c", "lowest_plasmon_eV": 11.2, "interband_onset_eV": null, "reflectance_percent": {"450 nm": 52, "550 nm": 55, "633 nm": 55, "650 nm": 55}, "permittivity_at_633_nm": {"ε1": -0.36, "ε2": 20}, "dip_in_reflectance": {"wavelength_nm": 470, "reflectance_percent": 51}, "interband_ε2": {"0.5 eV": 63, "0.75 eV": 27, "1 eV": 20, "1.25 eV": 13, "1.5 eV": 16, "2 eV": 20, "3 eV": 14, "5 eV": 5.8}, "plasmonic_quality_−ε1/ε2_at_633_nm": 0.02, "colour_CIELAB": {"L*": 79, "a*": 0, "b*": 2, "C*": 2}, "sunlight_absorbed_by_an_opaque_piece_percent": 42, "daylight_through_a_10_nm_film_percent": 25, "width_of_hyperbolic_range_eV": 0.0, "absorption_of_a_small_sphere_in_water_um2_per_um3": {"400 to 700 nm": 16, "700 to 1350 nm": 6.9}, "mean_interband_ε2_from_800_to_2500_nm": 23}, "ground_state": {"method": "r²SCAN", "program": "dft", "energy_above_hull_meV_per_atom": 3, "magnetic_order": "none"}, "notes_on_the_results": {"notes": ["The free electrons' plasma energy is 4.09 eV (4.7 across c and 2.6 along c). The plasmon is given for light polarised across c, where the crystal conducts best. That polarisation's ε₁ first rises through zero at 1.47 eV, but with an ε₂ of 16 that is too damped to count as a plasmon. The lowest zero that is sharp, or has little loss, is the plasmon at 11.20 eV.", "Up to 8 eV, the mean ε₂ of the transitions between bands has a local peak of 21 at 1.8 eV. For light polarised across c, the ε₂ of the transitions between bands is already over 1 at 0.3 eV, the lowest energy that is looked at, so no onset is given. A clear window, in which it stays under 1 just above the plasmon, is looked for only where the plasmon lies under 5 eV.", "At 633 nm, by axis, ε is −2.7 + 19i across c and 4.4 + 22i along c. Depending on the polarisation, it reflects 56% across c and 52% along c, a contrast of 4 points.", "Between 0.5 and 5 eV, a small sphere of it in water absorbs with its most prominent peak at 1.36 eV, where its cross-section for each volume is 9.4 μm² per μm³ and ε is −4.8 + 14i for the polarisation that absorbs most. By 5 eV that cross-section has risen further, to 90. The sphere's plasmon needs ε₁ near −3.5 and a small ε₂.", "From 1.68 eV to 2.69 eV, ε₁ is negative for one polarisation and positive for another, and that is the widest of several such stretches. But to count as hyperbolic it has to be larger in size than ε₂ in both, and no such range is 0.05 eV wide. Within that stretch it comes nearest at 2.02 eV, where ε is −3.1 + 19i across c and 3.4 + 21i along c."]}, "run_times": {"this_property": ["r²SCAN single point with independent-particle optics (10 atoms, 256 k-points, 128-point k-mesh for the optics, 159 bands, k·p interpolation between the k-points): 2.3 min on 4 vCPUs (AMD EPYC)."]}}